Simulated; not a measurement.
{"formula": "MgNiIr4Ga2", "space_group": "P4/mmm", "property": "orbital make-up of the electronic states", "method": {"name": "r²SCAN, with Löwdin's projections of the states", "program": "our DFT code", "known_error": "In our tests on 61 crystals, our DFT code and VASP agreed within 0.05 eV on a centre and 1 point on a share nine times in ten, but another choice of orbitals often changes a share by 10 to 60% of itself, and typically moves a centre by 0.1 eV, or by 0.3 for an early metal's d and 0.7 for a metal's p."}, "notes": ["Our DFT code projects the states on free atoms' orbitals, made orthogonal by Löwdin's method, and our own script averages over energy, so counts and shares are approximate.", "A shell's centre is the mean energy of the middle 80% of its filled states, over all its element's atoms, and its marks are the means around their 10% and 90% points. Its count includes its share of the bonds, so a formally empty shell has one too.", "Energies are from the Fermi level, and states are counted down to −12 eV, or −17 for Ga 4s and Ga 4p. A shell may have gaps between its marks, so its centre is a mean and needn't be a level. Weight in a distant band can pull a mark far out, and the centre too.", "Densities of states are of both spins, and are converged to about 5%, except beside narrow peaks and in dips. Those at the Fermi level are averaged over about 0.1 eV, so beside a steep edge they take in its tail.", "The rest of the states lies in shells that aren't named, such as most elements' outer s, or in no orbital, as between the atoms. Most metals' empty p shells aren't projected on, so their neighbours' counts and shares take in part of that weight.", "These states are calculated without spin–orbit coupling, which would split Ir 5d.", "The remaining notes are on the crystal's structure and ground state.", "r²SCAN can give a metal moments that are too large, or that the real one lacks, and can choose the wrong order."], "values": {"filled_shells": {"Ni 3d": {"electrons_per_atom": 8.6, "centre_eV": -2.68, "lower_mark_eV": -4.8, "upper_mark_eV": -1.1}, "Ir 5d": {"electrons_per_atom": 8.2, "centre_eV": -3.03, "lower_mark_eV": -5.5, "upper_mark_eV": -1.0}, "Ga 4s": {"electrons_per_atom": 1.2, "centre_eV": -7.93, "lower_mark_eV": -9.9, "upper_mark_eV": -2.8}, "Ga 4p": {"electrons_per_atom": 2.5, "centre_eV": -4.59, "lower_mark_eV": -7.3, "upper_mark_eV": -1.5}}, "states_at_the_fermi_level_per_eV_per_atom": 0.32, "mean_states_per_eV_per_atom_in_ranges_from_the_fermi_level": {"−1.5 to 0 eV": 0.75, "−0.3 to 0 eV": 0.25, "0 to 0.3 eV": 0.46, "0 to 1.5 eV": 0.39}, "shares_at_the_fermi_level_percent": {"Ir 5d": 54, "Ni 3d": 29, "Ga 4p": 8, "Ga 4s": 1, "the rest": 7}, "states_at_the_fermi_level_per_eV_per_atom_of_its_element": {"Ni 3d": 0.74, "Ir 5d": 0.34, "Ga 4s": 0.018, "Ga 4p": 0.098}}, "structure": {"cell": {"a": 4.252, "c": 6.024}, "sites": [["Mg", "1a", 0, 0, 0], ["Ni", "1d", 0.5, 0.5, 0.5], ["Ir", "4i", 0, 0.5, 0.2597], ["Ga", "1b", 0, 0, 0.5], ["Ga", "1c", 0.5, 0.5, 0]], "relaxed_in": "r²SCAN", "starting_structure": "a calculated one from the Open Quantum Materials Database"}, "ground_state": {"method": "r²SCAN", "program": "our DFT code", "energy_above_hull_meV_per_atom": 27, "magnetic_order": "ferromagnetic"}, "notes_on_the_results": {"notes": ["Within 1.5 eV of the Fermi level the density of states, per eV and atom and averaged over about 0.1 eV, is highest (1.32) at −1.20 eV. Within 1.5 eV of the Fermi level it is lowest (0.18) at +0.95 eV."]}, "run_times": {"this_property": ["Our DFT code, r²SCAN single point with density of states (8 atoms, 384 k-points, 2,816-point k-mesh for the density of states, spin-polarised): 35 s on 16 vCPUs (AMD EPYC)."]}}